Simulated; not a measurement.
{"formula": "LuCo3", "space_group": "R-3m", "property": "relaxed structure and ground state", "method": {"name": "r²SCAN+rVV10", "program": "dft", "in_general": "The crystal is relaxed with density functional theory in a plane-wave PAW code, using r²SCAN+rVV10, with spin. That is r²SCAN, a meta-GGA functional, with the nonlocal rVV10 term for dispersion forces. DFT starts from a learned potential's guess (PET-MAD or PET-OMat) where that lies near the starting structure, and from the starting structure too where the guess goes far. A few collinear magnetic orders are tried wherever a moment survives, and the relaxation keeps the starting symmetry unless such an order lowers it. All this is at 0 K, for perfectly ordered crystals, without zero-point energy, spin–orbit coupling or a Hubbard U.", "caveats": ["In our tests, without rVV10, r²SCAN made most magnetic metals' net moments too large, a few by over half. A weak moment can be several times too large, and even a large one may not be real.", "r²SCAN puts the magnetic metals Cr, Fe and Co too low in energy beside many of their compounds, so one that has been made can seem unstable, most of all where that element is among its competing phases. In our tests, the formation energies of CoSb, Co₂P, Zr₂Co, HfCo₂, FeGe, FeSi and Cr₃Si lay about 0.1 to 0.2 eV per atom above measured ones, but those of Pt's alloys with Cr or Fe (CrPt₃, FePt, FePt₃ and Fe₃Pt) lay about as far below."]}, "notes": ["r²SCAN puts the magnetic metals Cr, Fe and Co too low in energy beside many of their compounds, so one that has been made can seem unstable, most of all where that element is among its competing phases. In our tests, the formation energies of CoSb, Co₂P, Zr₂Co, HfCo₂, FeGe, FeSi and Cr₃Si lay about 0.1 to 0.2 eV per atom above measured ones, but those of Pt's alloys with Cr or Fe (CrPt₃, FePt, FePt₃ and Fe₃Pt) lay about as far below.", "In our tests, without rVV10, r²SCAN made most magnetic metals' net moments too large, a few by over half. A weak moment can be several times too large, and even a large one may not be real."], "structure": {"cell": {"a": 4.944, "c": 23.52}, "sites": [["Lu", "3a", 0, 0, 0], ["Lu", "6c", 0, 0, 0.1415], ["Co", "3b", 0, 0, 0.5], ["Co", "6c", 0, 0, 0.3311], ["Co", "18h", 0.1674, 0.8326, 0.2509]], "relaxed_in": "r²SCAN+rVV10", "starting_structure": "a calculated one from the Materials Project", "before_relaxation": {"space_group": "R-3m", "cell": {"a": 4.92, "c": 24.166}, "sites": [["Lu", "3a", 0, 0, 0], ["Lu", "6c", 0, 0, 0.1397], ["Co", "3b", 0, 0, 0.5], ["Co", "6c", 0, 0, 0.3346], ["Co", "18h", 0.1652, 0.8348, 0.2514]]}}, "values": {"volume_Å3_per_atom": 13.83, "density_g_per_cm3": 10.56, "formation_energy_eV_per_atom": -0.163, "cohesive_energy_eV_per_atom": 5.05, "band_gap_eV": 0.0, "magnetic_order": "ferromagnetic", "net_spin_moment_μB_per_formula_unit": 4.22, "largest_atomic_spin_moment_μB": 1.84}, "notes_on_the_results": {"notes": ["Relaxed LuCo₃: space group R-3m, 12 atoms in the primitive cell, 13.83 Å³ per atom, 10.56 g/cm³", "Neighbours: Lu1 has 18 Co (6 at 2.85 and 12 at 3.14 Å) and 2 Lu at 3.33 Å. Lu2 has 12 Co (6 at 2.84, 3 at 2.91 and 3 at 2.95 Å) and 4 Lu (3 at 3.09 and 1 at 3.33 Å). Co1 has 6 Co at 2.44 Å and 6 Lu at 2.91 Å [icosahedron]. Co2 has 9 Co (3 at 2.37, 3 at 2.45 and 3 at 2.86 Å) and 3 Lu at 2.85 Å. Co3 has 7 Co at 2.37 to 2.48 Å and 5 Lu (2 at 2.84, 1 at 2.95 and 2 at 3.14 Å) [icosahedron].", "Formation energy: −0.163 eV per atom, from hcp Lu (space group P6_3/mmc, ferromagnetic in r²SCAN+rVV10, unlike the real metal; the moments lower it by about 25 meV per atom) and ferromagnetic fcc Co (space group Fm-3m, lower in r²SCAN+rVV10 than its usual form).", "Cohesive energy: 5.05 eV per atom, from free atoms. The elements' own are Lu 4.59, Co 4.99. The calculated values leave out spin–orbit coupling, which lowers the cohesive energy of this crystal by 0.11 eV per atom, to 4.94. That estimate has only the changes in the elements' own cohesive energies.", "Magnetism: ferromagnetic, with a net moment of 4.22 μB per formula unit (μ₀M = 0.888 T). The moments within atomic spheres, whose radii are about 0.4 of each atom's shortest bond and so grow with it, are Lu1 −0.21, Lu2 −0.25, Co1 1.76, Co2 1.84, Co3 1.67 μB.", "This is the lowest state found from 14 collinear starts. On the structure relaxed from parallel spins, rougher runs with fewer k-points give the states these energies in meV per Co, by the share of pairs that are opposed: parallel, 0; none of Co2–Co3 at 2.37 Å, none of Co1–Co3 at 2.44 Å, all of Co2–Co3 at 2.45 Å and all of Co1–Co2 at 3.97 Å, +78; 1/3 of Co2–Co3 at 2.37 Å, none of Co1–Co3 at 2.44 Å, none of Co2–Co3 at 2.45 Å and none of Co1–Co2 at 3.97 Å, +91; all of Co2–Co3 at 2.37 Å, none of Co1–Co3 at 2.44 Å, none of Co2–Co3 at 2.45 Å and none of Co1–Co2 at 3.97 Å, +124. With each relaxed and with the full k-points, the best other state lies 69 meV per Co higher. The list leaves out further states, from +105 up.", "Band gap (r²SCAN+rVV10): none, so it is a metal. The density of states at the Fermi level, averaged over about 0.1 eV, is 1.02 per eV per atom. Its spin polarisation is 63%, in favour of the minority spin."]}, "run_times": {"this_calculation": ["r²SCAN+rVV10 single point, 4 runs (12 atoms): from 17 s (196 k-points, light settings) to 89 s (196 k-points, spin-polarised, light settings) on 4 vCPUs (Intel Xeon), summing to 3.5 min.", "r²SCAN+rVV10 single point, 5 runs (spin-polarised): from 10 s (24 atoms, 98 k-points, light settings) to 66 s (24 atoms, 338 k-points) on 16 vCPUs, summing to 2.8 min.", "r²SCAN+rVV10 relaxation (12 atoms, 256 k-points, spin-polarised, 9 steps): 6.5 min on 16 vCPUs (Intel Xeon).", "r²SCAN+rVV10 single point, 3 runs (12 atoms, 196 k-points, spin-polarised, light settings): 2.3 to 6.8 min each on 4 vCPUs (Intel Xeon), summing to 15 min.", "r²SCAN+rVV10 single point, 7 runs (spin-polarised): from 22 s (12 atoms, 256 k-points, light settings) to 3.5 min (12 atoms, 196 k-points, light settings) on 16 vCPUs, summing to 9.7 min.", "r²SCAN+rVV10 relaxation, 3 runs (spin-polarised): from 25 s (12 atoms, 256 k-points, 7 steps) to 2.2 min (12 atoms, 256 k-points, 11 steps) on 16 vCPUs, summing to 3.3 min.", "r²SCAN+rVV10 single point with band energies (12 atoms, 500 k-points, bands at 150 k-points, spin-polarised): 66 s on 16 vCPUs (AMD EPYC).", "Together these used 7.5 vCPU-hours."]}}